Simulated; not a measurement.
{"series": "recombinative desorption, as the cover of the other sites changes (reaction: Cl* + H* → HCl(g); crystal: Ge; face: (001)-2×1; strain: strained by −3.0% in its plane; at neighbouring atoms of two dimers in one row (Ge–Cl and Ge–H))", "what_changes": "the cover of the other sites", "about": "These values are gathered from the members' own records, and the series may have further members that aren't given here. A pair of members is compared in the methods that have both. The methods disagree on it if two put it in opposite orders, each by more than any stated margin, and it's otherwise too close to tell if one is within that margin. Signs are counted likewise. A percentage is null where the mean size is within the margin. Agreement between methods doesn't show that they're right.", "quantities": [{"quantity": "the barrier from the lowest earlier minimum on the surface to the saddle, in eV", "methods_and_checks": [{"for": ["H"], "about": "Plane-wave PAW DFT on slabs in the DFT code, with no zero-point terms. A learned potential proposed the structures, r²SCAN+rVV10 converged them, and any other method is a single point on those. This sort of step missed our check against measurements. Against 6 measured barriers to the desorption of H₂ from Si, Ge and diamond, and of HCl and HBr from Ge, with zero-point terms added and the lowest of our mechanisms for each, r²SCAN+rVV10 was off by 0.33 eV on average (15% of their mean size), and too high in 4. On the same structures the error was 0.34 eV (15%) in HSE06-D3(BJ), 0.43 eV (19%) in rev-vdW-DF2, 0.49 eV (21%) in RPBE. Of 8 differences over 0.3 eV between those cases, r²SCAN+rVV10 had the right sign in 8, and was off by 0.63 eV (39%) on average. Most of the references rest on desorption peaks with an assumed prefactor, and are uncertain by about 15%. The largest misses, on diamond, are each for one mechanism. RPBE has no dispersion term, so can put a state that dispersion binds, as it does a large adsorbed molecule, far too high. The methods' agreement is therefore also counted without it. A value “on a cluster” is a hybrid's on the slab, corrected to the named method on a cluster that is cut from it, and so isn't independent of that hybrid's."}, {"for": ["none"], "about": "Plane-wave PAW DFT on slabs in the DFT code, with no zero-point terms. A learned potential proposed the structures, r²SCAN+rVV10 converged them, and any other method is a single point on those. This sort of step missed our check against measurements. Against 6 measured barriers to the desorption of H₂ from Si, Ge and diamond, and of HCl and HBr from Ge, with zero-point terms added and the lowest of our mechanisms for each, r²SCAN+rVV10 was off by 0.33 eV on average (15% of their mean size), and too high in 4. On the same structures the error was 0.34 eV (15%) in HSE06-D3(BJ), 0.43 eV (19%) in rev-vdW-DF2, 0.49 eV (21%) in RPBE. Of 8 differences over 0.3 eV between those cases, r²SCAN+rVV10 had the right sign in 8, and was off by 0.63 eV (39%) on average. Most of the references rest on desorption peaks with an assumed prefactor, and are uncertain by about 15%. The largest misses, on diamond, are each for one mechanism. RPBE has no dispersion term, so can put a state that dispersion binds, as it does a large adsorbed molecule, far too high. The methods' agreement is therefore also counted without it."}], "members": [{"member": "H", "note": "Its own record lists a doubt. Its saddle is very loose, or another motion's.", "r²SCAN+rVV10": 2.04, "HSE06-D3(BJ)": 2.01, "rev-vdW-DF2": 1.62, "RPBE": 1.64, "ωB97M-V on a cluster": 2.07}, {"member": "none", "note": "Its own record lists a doubt.", "r²SCAN+rVV10": 1.29, "HSE06-D3(BJ)": 1.27, "rev-vdW-DF2": 1.07, "RPBE": 1.09}], "agreement": {"margin": 0.03, "all methods but RPBE and ωB97M-V on a cluster": {"on_each_member's_sign": {"agree": 2, "disagree": 0}, "on_each_pair's_order": {"agree": 1, "disagree": 0}}, "all methods": {"on_each_member's_sign": {"agree": 2, "disagree": 0}, "on_each_pair's_order": {"agree": 1, "disagree": 0}}, "HSE06-D3(BJ) against r²SCAN+rVV10": {"on_each_member's_sign": {"agree": 2, "disagree": 0}, "on_each_pair's_order": {"agree": 1, "disagree": 0}, "mean_difference": -0.025, "mean_absolute_difference_as_percent_of_the_mean_size": 1.5, "mean_absolute_difference_in_changes_between_members_as_percent_of_their_mean_size": 1.3}, "rev-vdW-DF2 against r²SCAN+rVV10": {"on_each_member's_sign": {"agree": 2, "disagree": 0}, "on_each_pair's_order": {"agree": 1, "disagree": 0}, "mean_difference": -0.32, "mean_absolute_difference_as_percent_of_the_mean_size": 19.2, "mean_absolute_difference_in_changes_between_members_as_percent_of_their_mean_size": 26.7}, "RPBE against r²SCAN+rVV10": {"on_each_member's_sign": {"agree": 2, "disagree": 0}, "on_each_pair's_order": {"agree": 1, "disagree": 0}, "mean_difference": -0.3, "mean_absolute_difference_as_percent_of_the_mean_size": 18.0, "mean_absolute_difference_in_changes_between_members_as_percent_of_their_mean_size": 26.7}}}, {"quantity": "the largest rise on the whole way from the reactants to the products, any desorption included, in eV", "methods_and_checks": [{"for": ["H"], "about": "Plane-wave PAW DFT on slabs in the DFT code, with no zero-point terms. A learned potential proposed the structures, r²SCAN+rVV10 converged them, and any other method is a single point on those. This sort of step missed our check against measurements. Against 6 measured barriers to the desorption of H₂ from Si, Ge and diamond, and of HCl and HBr from Ge, with zero-point terms added and the lowest of our mechanisms for each, r²SCAN+rVV10 was off by 0.33 eV on average (15% of their mean size), and too high in 4. On the same structures the error was 0.34 eV (15%) in HSE06-D3(BJ), 0.43 eV (19%) in rev-vdW-DF2, 0.49 eV (21%) in RPBE. Of 8 differences over 0.3 eV between those cases, r²SCAN+rVV10 had the right sign in 8, and was off by 0.63 eV (39%) on average. Most of the references rest on desorption peaks with an assumed prefactor, and are uncertain by about 15%. The largest misses, on diamond, are each for one mechanism. RPBE has no dispersion term, so can put a state that dispersion binds, as it does a large adsorbed molecule, far too high. The methods' agreement is therefore also counted without it. A value “on a cluster” is a hybrid's on the slab, corrected to the named method on a cluster that is cut from it, and so isn't independent of that hybrid's."}, {"for": ["none"], "about": "Plane-wave PAW DFT on slabs in the DFT code, with no zero-point terms. A learned potential proposed the structures, r²SCAN+rVV10 converged them, and any other method is a single point on those. This sort of step missed our check against measurements. Against 6 measured barriers to the desorption of H₂ from Si, Ge and diamond, and of HCl and HBr from Ge, with zero-point terms added and the lowest of our mechanisms for each, r²SCAN+rVV10 was off by 0.33 eV on average (15% of their mean size), and too high in 4. On the same structures the error was 0.34 eV (15%) in HSE06-D3(BJ), 0.43 eV (19%) in rev-vdW-DF2, 0.49 eV (21%) in RPBE. Of 8 differences over 0.3 eV between those cases, r²SCAN+rVV10 had the right sign in 8, and was off by 0.63 eV (39%) on average. Most of the references rest on desorption peaks with an assumed prefactor, and are uncertain by about 15%. The largest misses, on diamond, are each for one mechanism. RPBE has no dispersion term, so can put a state that dispersion binds, as it does a large adsorbed molecule, far too high. The methods' agreement is therefore also counted without it."}], "members": [{"member": "H", "note": "Its own record lists a doubt.", "r²SCAN+rVV10": 2.35, "HSE06-D3(BJ)": 2.35, "rev-vdW-DF2": 1.9, "RPBE": 1.64, "ωB97M-V on a cluster": 2.44}, {"member": "none", "note": "Its own record lists a doubt.", "r²SCAN+rVV10": 1.72, "HSE06-D3(BJ)": 1.67, "rev-vdW-DF2": 1.39, "RPBE": 1.09}], "agreement": {"margin": 0.03, "all methods but RPBE and ωB97M-V on a cluster": {"on_each_member's_sign": {"agree": 2, "disagree": 0}, "on_each_pair's_order": {"agree": 1, "disagree": 0}}, "all methods": {"on_each_member's_sign": {"agree": 2, "disagree": 0}, "on_each_pair's_order": {"agree": 1, "disagree": 0}}, "HSE06-D3(BJ) against r²SCAN+rVV10": {"on_each_member's_sign": {"agree": 2, "disagree": 0}, "on_each_pair's_order": {"agree": 1, "disagree": 0}, "mean_difference": -0.025, "mean_absolute_difference_as_percent_of_the_mean_size": 1.2, "mean_absolute_difference_in_changes_between_members_as_percent_of_their_mean_size": 7.9}, "rev-vdW-DF2 against r²SCAN+rVV10": {"on_each_member's_sign": {"agree": 2, "disagree": 0}, "on_each_pair's_order": {"agree": 1, "disagree": 0}, "mean_difference": -0.39, "mean_absolute_difference_as_percent_of_the_mean_size": 19.2, "mean_absolute_difference_in_changes_between_members_as_percent_of_their_mean_size": 19.0}, "RPBE against r²SCAN+rVV10": {"on_each_member's_sign": {"agree": 2, "disagree": 0}, "on_each_pair's_order": {"agree": 1, "disagree": 0}, "mean_difference": -0.67, "mean_absolute_difference_as_percent_of_the_mean_size": 32.9, "mean_absolute_difference_in_changes_between_members_as_percent_of_their_mean_size": 12.7}}}, {"quantity": "the reaction energy, in eV", "methods_and_checks": [{"for": ["H"], "about": "Plane-wave PAW DFT on slabs in the DFT code, with no zero-point terms. A learned potential proposed the structures, r²SCAN+rVV10 converged them, and any other method is a single point on those. This sort of step missed our check against measurements. Against 6 measured barriers to the desorption of H₂ from Si, Ge and diamond, and of HCl and HBr from Ge, with zero-point terms added and the lowest of our mechanisms for each, r²SCAN+rVV10 was off by 0.33 eV on average (15% of their mean size), and too high in 4. On the same structures the error was 0.34 eV (15%) in HSE06-D3(BJ), 0.43 eV (19%) in rev-vdW-DF2, 0.49 eV (21%) in RPBE. Of 8 differences over 0.3 eV between those cases, r²SCAN+rVV10 had the right sign in 8, and was off by 0.63 eV (39%) on average. Most of the references rest on desorption peaks with an assumed prefactor, and are uncertain by about 15%. The largest misses, on diamond, are each for one mechanism. RPBE has no dispersion term, so can put a state that dispersion binds, as it does a large adsorbed molecule, far too high. The methods' agreement is therefore also counted without it. A value “on a cluster” is a hybrid's on the slab, corrected to the named method on a cluster that is cut from it, and so isn't independent of that hybrid's."}, {"for": ["none"], "about": "Plane-wave PAW DFT on slabs in the DFT code, with no zero-point terms. A learned potential proposed the structures, r²SCAN+rVV10 converged them, and any other method is a single point on those. This sort of step missed our check against measurements. Against 6 measured barriers to the desorption of H₂ from Si, Ge and diamond, and of HCl and HBr from Ge, with zero-point terms added and the lowest of our mechanisms for each, r²SCAN+rVV10 was off by 0.33 eV on average (15% of their mean size), and too high in 4. On the same structures the error was 0.34 eV (15%) in HSE06-D3(BJ), 0.43 eV (19%) in rev-vdW-DF2, 0.49 eV (21%) in RPBE. Of 8 differences over 0.3 eV between those cases, r²SCAN+rVV10 had the right sign in 8, and was off by 0.63 eV (39%) on average. Most of the references rest on desorption peaks with an assumed prefactor, and are uncertain by about 15%. The largest misses, on diamond, are each for one mechanism. RPBE has no dispersion term, so can put a state that dispersion binds, as it does a large adsorbed molecule, far too high. The methods' agreement is therefore also counted without it."}], "members": [{"member": "H", "note": "Its own record lists a doubt.", "r²SCAN+rVV10": 2.35, "HSE06-D3(BJ)": 2.35, "rev-vdW-DF2": 1.9, "RPBE": 1.62, "ωB97M-V on a cluster": 2.44}, {"member": "none", "note": "Its own record lists a doubt.", "r²SCAN+rVV10": 1.72, "HSE06-D3(BJ)": 1.67, "rev-vdW-DF2": 1.39, "RPBE": 1.05}], "agreement": {"margin": 0.03, "all methods but RPBE and ωB97M-V on a cluster": {"on_each_member's_sign": {"agree": 2, "disagree": 0}, "on_each_pair's_order": {"agree": 1, "disagree": 0}}, "all methods": {"on_each_member's_sign": {"agree": 2, "disagree": 0}, "on_each_pair's_order": {"agree": 1, "disagree": 0}}, "HSE06-D3(BJ) against r²SCAN+rVV10": {"on_each_member's_sign": {"agree": 2, "disagree": 0}, "on_each_pair's_order": {"agree": 1, "disagree": 0}, "mean_difference": -0.025, "mean_absolute_difference_as_percent_of_the_mean_size": 1.2, "mean_absolute_difference_in_changes_between_members_as_percent_of_their_mean_size": 7.9}, "rev-vdW-DF2 against r²SCAN+rVV10": {"on_each_member's_sign": {"agree": 2, "disagree": 0}, "on_each_pair's_order": {"agree": 1, "disagree": 0}, "mean_difference": -0.39, "mean_absolute_difference_as_percent_of_the_mean_size": 19.2, "mean_absolute_difference_in_changes_between_members_as_percent_of_their_mean_size": 19.0}, "RPBE against r²SCAN+rVV10": {"on_each_member's_sign": {"agree": 2, "disagree": 0}, "on_each_pair's_order": {"agree": 1, "disagree": 0}, "mean_difference": -0.7, "mean_absolute_difference_as_percent_of_the_mean_size": 34.4, "mean_absolute_difference_in_changes_between_members_as_percent_of_their_mean_size": 9.5}}}]}